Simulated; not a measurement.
{"formula": "ZnFe2(SeO3)4", "space_group": "Pc", "property": "surface energy and band edges", "of": {"face": "(1 1 0)", "terminations": ["O, with 2 Se (out of Se2O) at 0.31 Å, 4 O (out of 5 O) at 0.72 Å and O at 1.21 Å beneath it as cut", "O (out of 5 O), with O (out of Se2O) at 0.47 Å and O at 1.21 Å beneath it as cut"]}, "method": {"name": "r²SCAN+U (U = 2.5 eV on Fe) on a slab", "program": "dft"}, "notes": ["The cut isn't flat, but goes round some atoms.", "The cut breaks 7.5 Fe–O (1.95 to 2.15 Å) bonds per nm², for the two new faces together.", "The slab's two sides differ, so its energy and stress are their means, and any pair of numbers is in the order of the terminations.", "With a U, the d or f electrons at a face may have several states, and no other was sought.", "The slab is bare and stoichiometric. A learned potential (PET-OMat) chose its cut.", "The remaining notes are on the crystal's structure and ground state.", "In our tests on oxides, the gap in r²SCAN with a U missed measured ones by 0.5 eV on average, and was about as often too wide as too narrow.", "r²SCAN+U can choose the wrong magnetic order, or give one to a crystal that really has none."], "caution": "Some of these results are doubtful; see the notes after them.", "structure": {"cell": {"a": 8.223, "b": 8.033, "c": 8.091, "beta": 92.26}, "sites": [["Zn", "2a", 0.0002, 0.0997, -0.0005], ["Fe", "2a", 0.1629, 0.2621, 0.4055], ["Fe", "2a", 0.6539, 0.2367, 0.8989], ["Se", "2a", 0.3408, 0.0685, 0.1081], ["Se", "2a", 0.4835, 0.4419, 0.5748], ["Se", "2a", 0.7485, 0.1798, 0.3203], ["Se", "2a", 0.9722, 0.4026, 0.7066], ["O", "2a", 0.046, 0.4688, 0.3573], ["O", "2a", 0.1431, 0.305, 0.6476], ["O", "2a", 0.175, 0.19, 0.165], ["O", "2a", 0.2235, 0.0169, 0.449], ["O", "2a", 0.3886, 0.3361, 0.4132], ["O", "2a", 0.4436, 0.215, 0.0086], ["O", "2a", 0.5855, 0.2795, 0.667], ["O", "2a", 0.6393, 0.008, 0.3497], ["O", "2a", 0.6405, 0.4711, 0.9713], ["O", "2a", 0.7981, 0.164, 0.1148], ["O", "2a", 0.8945, 0.2477, 0.8301], ["O", "2a", 0.9347, 0.1291, 0.4134]], "relaxed_in": "r²SCAN+U (U = 2.5 eV on Fe)", "starting_structure": "a calculated one from the Materials Project", "slab": {"atoms": 114, "thickness_A": 17.2, "surface_cell": {"a": 8.09, "b": 11.5, "gamma": 91.6}}}, "values": {"mean_surface_energy_J_per_m2": null, "ionisation_energy_eV": null, "electron_affinity_eV": null}, "ground_state": {"method": "r²SCAN+U", "program": "dft", "energy_above_hull_meV_per_atom": 1, "magnetic_order": "antiferromagnetic"}, "notes_on_the_results": {"notes": ["As cut, the slab has an electric field inside, from a polar cut or from charge that passes between its sides, and it wasn't relaxed. Another termination of this face needn't have one. Such a field tilts a slab's levels, and makes its energy depend on its thickness. So its figures are unreliable, and none is given as a value."], "on_the_method": {"known_error": "None applies, since it gives no value."}}, "run_times": {"this_property": ["The learned potential PET-OMat, first guess at the structure, which DFT may not use (38 atoms): 19 s on 4 vCPUs (Intel Xeon).", "The learned potential PET-OMat, screening and relaxations of candidate slabs, 6 runs: from 96 s (at most 96 atoms, 1 face) to 7.8 min (at most 200 atoms, 6 faces) on 16 vCPUs (AMD EPYC), summing to 26 min.", "r²SCAN+U relaxation in a fixed cell, 4 runs (spin-polarised, cell with vacuum): from 95 s (76 atoms, 4 k-points, 7 steps) to 20 min (114 atoms, 6 k-points, 13 steps) on 16 vCPUs (AMD EPYC), summing to 32 min.", "r²SCAN+U single point, 23 runs (spin-polarised): from 36 s (38 atoms, 3×3×3 k-mesh) to 40 min (114 atoms, 49 k-points, cell with vacuum) on 16 vCPUs (AMD EPYC), summing to 3.3 h.", "r²SCAN+U single point, 2 runs (114 atoms, 35 k-points, spin-polarised, cell with vacuum): 15 to 22 min each on 32 vCPUs (AMD EPYC).", "r²SCAN+U single point with band energies, 3 runs (spin-polarised): from 37 s (38 atoms, 3×3×3 k-mesh, bands at 1 k-point) to 9.7 min (114 atoms, 12 k-points, bands at 17 k-points, cell with vacuum) on 16 vCPUs (AMD EPYC), summing to 17 min.", "HSE06 single point with band energies (38 atoms, 3×3×3 k-mesh, bands at 4 k-points, spin-polarised): 2.2 min on 32 vCPUs (AMD EPYC).", "HSE06 single point (76 atoms, 4 k-points, spin-polarised, cell with vacuum): 4.2 min on 16 vCPUs (AMD EPYC).", "Together these used 94 vCPU-hours.", "These runs were for 6 cuts of its faces together."]}}